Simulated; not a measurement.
{"formula": "VCrRh6", "space_group": "P4/mmm", "property": "magnetocrystalline anisotropy and orbital moments", "method": {"name": "r²SCAN with spin–orbit coupling, in the projected form, by second variation, summed by tetrahedra", "program": "dft", "known_error": "On 20 ferromagnetic metals in our tests, given their measured structures and orders, it had the measured easy direction for 16 and the anisotropy constant within a factor of two for 10, but another order can reverse its sign. r²SCAN has no unique form for spins that can tilt. On 60 random magnets with small cells, in the DFT code but with smearing, older PAW data and coarser k-meshes, the spin–orbit part in its multicollinear form, which we trust less, differed from the projected form's by a median of 21%, and had the other sign for 6. In the projected form, second variation came within 10% of self-consistent runs for 56 of the 58 of those that had both."}, "notes": ["In the calculated order, spins are opposed in all of the Cr–Cr pairs at 3.78 Å and in all of the V–V pairs at 3.78 Å. The real crystal's pattern can be another.", "The anisotropy is for 0 K, and includes the dipolar energy. We haven't tested the orbital moments against measurements.", "An element's sites are numbered as they come in the structure.", "The remaining notes are on the crystal's structure and ground state.", "r²SCAN puts the magnetic metals Cr, Fe and Co too low in energy beside many of their compounds, so one that has been made can seem unstable, most of all where that element is among its competing phases.", "A non-collinear magnetic order, of which none was calculated, may be lower.", "r²SCAN can give a metal moments that are too large, or that the real one lacks, and can choose the wrong order."], "caution": "The crystal's structure or ground state is in some doubt; see the notes after the results.", "structure": {"cell": {"a": 5.352, "c": 3.777}, "sites": [["V", "1a", 0, 0, 0], ["Cr", "1c", 0.5, 0.5, 0], ["Rh", "2f", 0, 0.5, 0], ["Rh", "4k", 0.2486, 0.2486, 0.5]], "relaxed_in": "r²SCAN", "starting_structure": "a calculated one from the Alexandria database"}, "values": {"anisotropy_constant_MJ_per_m3": -0.14, "anisotropy_energy_meV_per_magnetic_atom": -0.048, "easy_plane_at_right_angles_to": "c", "direction_is_clear_of_the_k_point_error": true, "orbital_moments_μB": {"spins along c": {"V": -0.007, "Cr": 0.008, "Rh1": 0.008}, "spins along a": {"V": -0.011, "Cr": 0.003, "Rh1": 0.005}}}, "ground_state": {"method": "r²SCAN", "program": "dft", "energy_above_hull_meV_per_atom": 20, "magnetic_order": "antiferromagnetic", "kind_of_order_is_decided_in_this_method": false}, "notes_on_the_results": {"notes": ["Spin–orbit coupling is added to the collinear state by second variation. In r²SCAN the spin moments within atomic spheres are V ±0.77, Cr ±2.77 μB. The magnetic atoms are taken to be those of V and Cr.", "The spins lie in the plane at right angles to c. Along c they cost 0.048 meV per magnetic atom more, so K = −0.142 MJ/m³, to within about 0.045 from the k-points and how they are summed.", "In meV per magnetic atom, the energy along a less that along c is made of −0.0375 from spin–orbit coupling in second variation with smearing, −0.0041 from removing the smearing and −0.0065 from the dipolar fields between the atoms (without a sample's shape). Half the change in each element's spin–orbit energy is V −0.0068, Cr −0.0398, Rh +0.0094. That splits what two elements cause together equally between them, and would add up to the first part if second order were exact.", "Orbital moments are means over a site's atoms, projected on orthogonalised (Löwdin) atomic orbitals, in second variation, and positive where parallel to the atom's spin.", "The dipolar part is summed over the spin density of the run without spin–orbit coupling. It leaves out each atom's field on itself, taking an atom to be all the points that lie nearest to it.", "In its projected form, r²SCAN sees the spin density only along the direction that is being tested, so a tilt of the spins away from that direction has no exchange field.", "The finest k-mesh has 1,960 points. The directions' energies are summed on it by tetrahedra, which have no smearing but converge more slowly with the k-mesh. The density, the spin and orbital moments and the elements' shares have a Gaussian smearing of 0.1 eV. The PAW data and the cutoff, of 528 eV, are the defaults of the DFT code.", "The remaining notes are on the crystal's structure and ground state.", "The magnetic order is undecided, since the lowest states are too close to rank with confidence."]}, "run_times": {"this_property": ["r²SCAN single point (16 atoms, 245 k-points, spin-polarised): 24 s on 8 vCPUs (Intel Xeon).", "NumPy and SciPy, dipolar sum over the spin density: 6 s on 8 vCPUs (Intel Xeon).", "r²SCAN single point with force-theorem magnetic anisotropy, continued from the converged state (16 atoms, 245 k-points, 1,960-point k-mesh for the non-self-consistent bands, spin-polarised): 5.0 min on 8 vCPUs (Intel Xeon).", "Together these used 44 vCPU-minutes."]}}